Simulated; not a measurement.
{"formula": "SbSI", "space_group": "Pnma", "property": "band gap under pressure", "method": {"name": "r²SCAN+rVV10, from cells of slightly less and more volume with the shape and atoms relaxed, at 0 K", "program": "dft", "known_error": "In our tests of r²SCAN on nine mostly stiff crystals without moments, the gap's dE/d ln V was on average 1.0 eV from the measured one and its dE/dP 7 meV per GPa, though a soft crystal's error per GPa can be many times that."}, "notes": ["Its molecules, chains or layers are only weakly bound to one another, so the modulus, and any slope per GPa, is rough.", "The slopes leave out spin–orbit coupling, which can change them.", "The remaining notes are on the crystal's structure and ground state.", "The gap in r²SCAN+rVV10 is typically 20 to 30% too narrow, by our tests.", "With spin–orbit coupling a gap in r²SCAN+rVV10 is usually too narrow, so it needn't be nearer the real one than the gap without."], "caution": "Some of these results are doubtful; see the notes after them.", "structure": {"cell": {"a": 8.632, "b": 4.086, "c": 10.234}, "sites": [["Sb", "4c", 0.1174, 0.25, 0.1239], ["S", "4c", 0.3459, 0.25, 0.4549], ["I", "4c", 0.0092, 0.25, 0.6731]], "relaxed_in": "r²SCAN+rVV10", "starting_structure": "a measured one from the Crystallography Open Database"}, "values": {"gap_slope_with_pressure_meV_per_GPa": null, "gap_slope_with_log_volume_eV": null, "least_direct_gap_slope_with_log_volume_eV": 0.92, "hydrostatic_bulk_modulus_GPa": 20.1}, "ground_state": {"method": "r²SCAN+rVV10", "program": "dft", "energy_above_hull_meV_per_atom": 0, "band_gap_eV": 1.88, "band_gap_with_spin_orbit_eV": 1.66, "magnetic_order": "none"}, "notes_on_the_results": {"notes": ["With 2% less and more volume (steps of 0.02 in ln V), and the shape and atoms relaxed, the pressure changes by +0.44 and −0.37 GPa, which is a bulk modulus of 20.1 GPa. Each 1% of volume changes a by 0.45%, b by 0.13% and c by 0.42%.", "The r²SCAN+rVV10 gap changes by −20 meV when squeezed and by +9 meV when stretched. Those make no single slope, as the top of the valence bands moves to another k-point when squeezed. The squeezed side alone gives a dE/d ln V of 1.02 eV and the stretched side 0.44, and neither counts as a result.", "The least direct gap changes by −18 meV when squeezed and by +19 meV when stretched, so its dE/d ln V is 0.92 eV and its dE/dP is −45.7 meV per GPa.", "A slope of under 1 eV in the volume is within the method's error, so even its sign is unsure.", "The remaining notes are on the crystal's structure and ground state.", "Only estimates put some other structures of this formula higher, so one may still be lower. They rest on stored DFT results in the DFT code's r²SCAN, shifted by a fit to the scale of the DFT code's r²SCAN+rVV10. Only the shift depends on structures that a learned potential relaxed."]}, "run_times": {"this_property": ["r²SCAN+rVV10 relaxation in a fixed cell, 6 runs (12 atoms, 120 k-points): from 16 s (4 steps) to 29 s (6 steps) on 16 vCPUs (AMD EPYC), summing to 2.1 min.", "r²SCAN+rVV10 single point with band energies, 3 runs (12 atoms, 36 k-points): from 8 s to 10 s (both of those: bands at 43 k-points) on 16 vCPUs (AMD EPYC), summing to 26 s.", "Together these used 41 vCPU-minutes."]}}